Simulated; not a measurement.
{"formula": "NaTiF5", "space_group": "C2/c", "property": "orbital make-up of the electronic states", "method": {"name": "r²SCAN, with Löwdin's projections of the states", "program": "our DFT code", "known_error": "In our tests on 61 crystals, our DFT code and VASP agreed within 0.05 eV on a centre and 1 point on a share nine times in ten, but another choice of orbitals often changes a share by 10 to 60% of itself, and typically moves a centre by 0.1 eV, or by 0.3 for an early metal's d and 0.7 for a metal's p."}, "notes": ["Our DFT code projects the states on free atoms' orbitals, made orthogonal by Löwdin's method, and our own script averages over energy, so counts and shares are approximate.", "A shell's centre is the mean energy of the middle 80% of its filled states, over all its element's atoms, and its marks are the means around their 10% and 90% points. Its count includes its share of the bonds, so a formally empty shell has one too.", "What a shell has below the lowest energy that is counted, as in the 2s bands of N, O and F, is left out, so its count can be short.", "Energies are from the valence-band top, and states are counted down to −12 eV. A shell may have gaps between its marks, so its centre is a mean and needn't be a level. Weight in a distant band can pull a mark far out, and the centre too.", "The shares of the highest filled and the lowest empty state are means over any states that are degenerate with them. Those within 0.3 eV can differ, since a flatter band nearby can outweigh that state.", "The rest of the states lies in shells that aren't named, such as most elements' outer s, or in no orbital, as between the atoms. Most metals' empty p shells aren't projected on, so their neighbours' counts and shares take in part of that weight.", "The remaining notes are on the crystal's structure and ground state.", "The gap of a halide in r²SCAN is typically 25 to 35% too narrow, by our tests."], "values": {"filled_shells": {"Ti 3d": {"electrons_per_atom": 1.7, "centre_eV": -2.8, "lower_mark_eV": -4.0, "upper_mark_eV": -1.5}, "F 2p": {"electrons_per_atom": 5.6, "centre_eV": -1.63, "lower_mark_eV": -3.3, "upper_mark_eV": -0.5}}, "shares_within_0.3_eV_of_the_valence_band_top_percent": {"F 2p": 100}, "shares_within_0.3_eV_of_the_conduction_band_bottom_percent": {"Ti 3d": 84, "F 2p": 14, "the rest": 2}, "shares_of_the_highest_filled_state_percent": {"F 2p": 100}, "shares_of_the_lowest_empty_state_percent": {"Ti 3d": 87, "F 2p": 12, "the rest": 1}}, "structure": {"cell": {"a": 8.972, "b": 6.505, "c": 7.695, "beta": 115.57}, "sites": [["Na", "4e", 0, 0.4772, 0.25], ["Ti", "4a", 0, 0, 0], ["F", "4e", 0, 0.0465, 0.25], ["F", "8f", 0.013, 0.2815, 0.9784], ["F", "8f", 0.2252, 0.0183, 0.6154]], "relaxed_in": "r²SCAN", "starting_structure": "a calculated one from the Alexandria database"}, "ground_state": {"method": "r²SCAN", "program": "our DFT code", "energy_above_hull_meV_per_atom": 1, "magnetic_order": "none"}, "run_times": {"this_property": ["Our DFT code, r²SCAN single point with density of states (14 atoms, 100 k-points, 968-point k-mesh for the density of states): 14 s on 16 vCPUs (AMD EPYC)."]}}